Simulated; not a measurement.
{"formula": "YGeSe", "space_group": "P4/nmm", "property": "electric field gradients and quadrupole couplings", "method": {"name": "r²SCAN", "program": "dft", "known_error": "In our tests on 74 crystals, 83 quadrupole couplings of various elements lay typically 10% from the measured ones, and within 25% four times in five, though small ones can be far off."}, "notes": ["The gradients are for atoms at rest. Vzz is the tensor's principal value of largest size. A coupling is the size of eQVzz/h, for the isotope's tabulated quadrupole moment Q (Stone, IAEA, INDC(NDS)-0833, 2021)."], "caution": "Some of these results are doubtful; see the notes after them.", "values": {"sites": {"Y": {"Vzz_1e21_V_per_m2": 2.96, "asymmetry": 0.0}, "Ge": {"Vzz_1e21_V_per_m2": -15.1, "asymmetry": 0.0, "Vzz_axis": "along c", "isotope": "73Ge", "quadrupole_coupling_size_MHz": 71.3, "highest_NQR_line_MHz": 11.9}, "Se": {"Vzz_1e21_V_per_m2": -3.79, "asymmetry": 0.0}}}, "structure": {"origin_choice": 2, "cell": {"a": 3.855, "c": 9.114}, "sites": [["Y", "2c", 0.25, 0.25, 0.2829], ["Ge", "2a", 0.75, 0.25, 0], ["Se", "2c", 0.25, 0.25, 0.6222]], "relaxed_in": "r²SCAN", "starting_structure": "a calculated one from the Alexandria database"}, "ground_state": {"method": "r²SCAN", "program": "dft", "energy_above_hull_meV_per_atom": 109, "magnetic_order": "none"}, "notes_on_the_results": {"notes": ["By Löwdin's projections, Ge's p orbital along the axis of Vzz holds 1.16 electrons, and the two across it 0.80 each on average. These counts move charge from anions to cations, so they compare only between sites with like neighbours, and to about 0.03 electron. In our tests such counts followed large changes of a gradient, but not always those of about 10%.", "At Y and Se, a coarser mesh of k-points may change the gradient by up to a quarter, or by 0.04 × 10²¹ V/m² where it is small."]}, "run_times": {"this_property": ["r²SCAN single point with electric field gradients (6 atoms, 2,904 k-points): 12 s on 16 vCPUs (AMD EPYC).", "r²SCAN single point with electric field gradients (6 atoms, 1,440 k-points): 18 s on 4 vCPUs (AMD EPYC).", "r²SCAN single point (6 atoms, 648 k-points): 14 s on 4 vCPUs (AMD EPYC).", "Together these used 5.3 vCPU-minutes."]}}